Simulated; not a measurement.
{"formula": "Sc6RuIn3", "space_group": "P2_1/m", "property": "magnetic ground state among collinear orders", "method": {"name": "r²SCAN", "program": "dft", "known_error": "On metals with no moment on V to Ni or in an f shell in our tests, it told rightly whether a magnet has a net moment or is an antiferromagnet in 4 of 7, gave moments to 7 of 18 that have no magnetic order, and made weak magnets' moments several times too large. Its competing phases and elements may have used any of our builds. Put on one zero, their energies agreed within 0.13 meV per atom in nine of ten, but about one magnetic run in fifty ended in another state."}, "notes": ["The moments are spins alone, and a site's is that within a sphere whose radius is about 0.4 of its atom's shortest bond.", "A label such as Sc1 counts that element's sites, in the structure's order.", "r²SCAN can give a metal moments that are too large, or that the real one lacks, and can choose the wrong order."], "caution": "Some of these results are doubtful; see the notes after them.", "values": {"magnetic_order": "antiferromagnetic", "kind_of_order_is_decided_in_this_method": true, "net_moment_μB_per_formula_unit": 0.0, "site_moments_μB": {"Sc1": [0.3, -0.3], "Sc3": [0.45, -0.45], "Sc4": [0.15, -0.15], "Sc5": [0.05, -0.05], "Sc6": [0.13, -0.13], "Ru": [0.04, -0.04], "In2": [0.05, -0.05]}, "list_of_orders": [{"order": "the ground state's order (spins opposed in none of the Sc1–Sc1 pairs at 3.25 Å, none of the Sc3–Sc3 pairs at 4.39 Å, none of the Sc1–Sc3 pairs at 5.53 Å and all of the Sc3–Sc4 pairs at 7.41 Å)", "energy_meV_per_magnetic_atom": -5.7}, {"order": "parallel spins", "energy_meV_per_magnetic_atom": 0}, {"order": "spins opposed in all of the Sc1–Sc1 pairs at 3.25 Å, none of the Sc3–Sc3 pairs at 4.39 Å, none of the Sc1–Sc3 pairs at 5.53 Å and none of the Sc3–Sc4 pairs at 7.41 Å", "energy_meV_per_magnetic_atom": 5.0}]}, "structure": {"cell": {"a": 8.613, "b": 4.939, "c": 10.598, "beta": 106.93}, "sites": [["Sc", "2e", 0.0475, 0.25, 0.4183], ["Sc", "2e", 0.2843, 0.25, 0.006], ["Sc", "2e", 0.3691, 0.25, 0.3309], ["Sc", "2e", 0.4094, 0.25, 0.6418], ["Sc", "2e", 0.6445, 0.25, 0.1755], ["Sc", "2e", 0.8072, 0.25, 0.8286], ["Ru", "2e", 0.5395, 0.25, 0.9044], ["In", "2e", 0.1085, 0.25, 0.7185], ["In", "2e", 0.7201, 0.25, 0.5217], ["In", "2e", 0.9826, 0.25, 0.1184]], "relaxed_in": "r²SCAN", "starting_structure": "a calculated one from the Alexandria database"}, "ground_state": {"method": "r²SCAN", "program": "dft", "energy_above_hull_meV_per_atom": 53}, "notes_on_the_results": {"notes": ["By their coarse meshes of k-points, the list's energies can be several meV off.", "Spins are parallel out to 7.87 Å, and opposed in all of the Sc1–Sc3 pairs at 8.09 Å and in none of the Sc3–Sc3 pairs at 8.25 Å. That leaves out the Sc atoms with smaller moments.", "This is the lowest state found from 41 collinear starts. The list's distances and energies, per magnetic atom, are from rougher runs with fewer k-points, on the structure relaxed from parallel spins. With the full k-points, and relaxed only where that promised a gain, this state lies 5.5 meV per magnetic atom below parallel spins. Relaxing this order promised next to no gain, so its structure is the one to which the parallel start relaxed. The list leaves out further states, from +6.5 up. The atoms that count as magnetic here are 1/3 of the Sc."]}}